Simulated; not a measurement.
{"formula": "Ag2TeSe3", "space_group": "Immm", "property": "optical response and colour of a metal", "method": {"name": "r²SCAN", "program": "dft", "known_error": "In our tests on 21 metals, its reflectance near 633 nm missed the measured one by 4 percentage points in the median, but by 19 to 28 in copper, TiN and AuAl₂, and in an earlier test by 38 in VN."}, "notes": ["The spectrum is that of independent particles, without local fields or spin–orbit coupling. The free electrons' damping isn't calculated, but taken as 0.1 eV. The transitions between bands are smeared by 0.1 eV, and their lifetimes, which would smooth peaks and dips, are left out.", "A reflectance is a flat surface's at normal incidence, and the colour is that of its mirror reflection in daylight. They and ε are means over polarisations. The film is free-standing and has that mean ε, and the sunlight is AM1.5G. The sphere is far smaller than the wavelength, and a value for a range is a mean over photon energy.", "r²SCAN puts the filled d bands of Ag too high, so any transitions from them begin too low, in a true metal by some tenths of an eV.", "The lowest plasmon is taken as the first energy at which ε₁ rises through zero with an ε₂ under 2, or under 5 if that zero is sharp. The strongest peak of energy loss can lie far higher. Over 8 eV ε₁ often grazes zero, so the plasmon can be many eV wide, and another zero could have counted. Its energy hasn't been tested against measurement.", "The remaining notes are on the crystal's structure and ground state.", "The crystal lies 14 meV per atom above another structure of this formula, one built by analogy with a form of Ag₂TeS₃, in space group Cc.", "r²SCAN puts Cu's and Ag's filled d levels too high, so such a compound's gap is typically 0.6 to 1.1 eV too narrow, and can close."], "values": {"unscreened_plasma_energy_of_free_electrons_eV": 3.21, "least_unscreened_plasma_energy_over_polarisations_eV": 2.66, "polarisation_of_plasmon_and_onset": "along b", "lowest_plasmon_eV": 16.25, "interband_onset_eV": null, "reflectance_percent": {"450 nm": 68, "550 nm": 68, "633 nm": 66, "650 nm": 66}, "permittivity_at_633_nm": {"ε1": 1.2, "ε2": 32}, "interband_ε2": {"0.5 eV": 38, "0.75 eV": 37, "1 eV": 28, "1.25 eV": 29, "1.5 eV": 29, "2 eV": 32, "3 eV": 9.3, "5 eV": 5.2}, "colour_CIELAB": {"L*": 86, "a*": -2, "b*": 0, "C*": 2}, "sunlight_absorbed_by_an_opaque_piece_percent": 36, "daylight_through_a_10_nm_film_percent": 14, "width_of_hyperbolic_range_eV": 0.1, "absorption_of_a_small_sphere_in_water_um2_per_um3": {"400 to 700 nm": 16, "700 to 1350 nm": 2.8}, "mean_interband_ε2_from_800_to_2500_nm": 32}, "structure": {"cell": {"a": 4.023, "b": 5.676, "c": 11.949}, "sites": [["Ag", "4i", 0, 0, 0.337], ["Te", "2a", 0, 0, 0], ["Se", "2d", 0.5, 0, 0.5], ["Se", "4j", 0.5, 0, 0.1682]], "relaxed_in": "r²SCAN", "starting_structure": "a calculated one from the Alexandria database"}, "ground_state": {"method": "r²SCAN", "program": "dft", "energy_above_hull_meV_per_atom": 14, "magnetic_order": "none"}, "notes_on_the_results": {"notes": ["The free electrons' plasma energy is 3.21 eV (2.8 along a, 4.0 along b and 2.7 along c). The plasmon is given for light polarised along b, where the crystal conducts best. That polarisation's ε₁ first rises through zero at 3.90 eV, but with an ε₂ of 3.0 that is too damped to count as a plasmon. With such a loss a zero counts only if its width is under a fifth of its energy, and this one's width is 1.09 eV. The lowest zero that is sharp, or has little loss, is the plasmon at 16.25 eV. By axis, the lowest plasmons are: none under 8 eV (a zero at 0.50 eV is too damped) along a, none under 8 eV (a zero at 3.90 eV is too damped) along b and 6.01 eV (a zero at 0.52 eV is too damped) along c.", "For light polarised along b, the ε₂ of the transitions between bands is already over 1 at 0.3 eV, the lowest energy that is looked at, so no onset is given. A clear window, in which it stays under 1 just above the plasmon, is looked for only where the plasmon lies under 5 eV.", "At 633 nm, by axis, ε is 4.4 + 39i along a, −15 + 13i along b and 14 + 45i along c. Depending on the polarisation, it reflects 62% along a, 74% along b and 63% along c, a contrast of 12 points.", "The absorption of a small sphere of it in water has no strong, clear peak between 0.5 and 5 eV, but rises to 90 μm² per μm³ by 5 eV. The sphere's plasmon needs ε₁ near −3.5 and a small ε₂.", "From 1.05 eV to 1.15 eV the crystal is hyperbolic: ε₁ is negative for one polarisation and positive for another, and in both larger in size than ε₂. The loss matters least at 1.12 eV, where ε is 36 + 26i along a, −36 + 34i along b and 26 + 15i along c. Its lower end is set by the negative ε₁, and just beyond it ε is −45 + 46i along b. Its upper end is set by the negative ε₁, and just beyond it ε is −31 + 32i along b."]}, "run_times": {"this_property": ["r²SCAN single point with independent-particle optics (6 atoms, 480 k-points, 240-point k-mesh for the optics, 91 bands, k·p interpolation between the k-points): 81 s on 4 vCPUs (Intel Xeon)."]}}